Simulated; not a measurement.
{"formula": "SrMgZn11", "space_group": "C2/m", "property": "Bader charges", "method": {"name": "r²SCAN, with Bader's analysis of the density", "program": "our DFT code", "known_error": "In our tests on over 100 crystals, our DFT code's and VASP's mean charges of an element differed by 0.01 e in the median, and by about 0.3 e at most, in perchlorates, where our DFT code's match a calculation with all the electrons."}, "notes": ["Sites are numbered by element in the order of the structure's list, and are given only where an element's atoms differ by 0.05 e or more.", "A Bader charge is not an oxidation state: in a salt it's usually smaller, and in an alloy it also counts how the atoms share the space.", "Our own script averages the atoms' charges, and gives any maximum of the density on a bond between two like atoms of a non-metal or metalloid to those atoms.", "Electrons between the atoms, as in an electride, count as an atom's unless the density has a maximum there."], "values": {"mean_charges_e": {"Sr": 1.29, "Mg": 1.52, "Zn": -0.26}, "charges_of_unlike_sites_e": {"Zn1": -0.5, "Zn2": -0.13, "Zn3": -0.33, "Zn4": -0.18}, "mean_basin_volumes_Å3": {"Sr": 18.4, "Mg": 6.0, "Zn": 17.3}}, "structure": {"cell": {"a": 5.231, "b": 12.802, "c": 6.884, "beta": 111.62}, "sites": [["Sr", "2a", 0, 0, 0], ["Mg", "2c", 0, 0, 0.5], ["Zn", "2d", 0, 0.5, 0.5], ["Zn", "4e", 0.25, 0.25, 0], ["Zn", "8j", 0.1046, 0.3828, 0.2256], ["Zn", "8j", 0.1825, 0.1805, 0.3544]], "relaxed_in": "r²SCAN", "starting_structure": "a calculated one from the Alexandria database"}, "ground_state": {"method": "r²SCAN", "program": "our DFT code", "energy_above_hull_meV_per_atom": 99, "magnetic_order": "none"}, "run_times": {"this_property": ["Our DFT code, r²SCAN single point with Bader charges (13 atoms, 450 k-points): 21 s on 16 vCPUs (AMD EPYC)."]}}